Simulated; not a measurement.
{"formula": "KNaZnS2", "space_group": "C2/c", "property": "orbital make-up of the electronic states", "method": {"name": "r²SCAN+rVV10, with Löwdin's projections of the states", "program": "our DFT code", "known_error": "In our tests on 61 crystals, our DFT code and VASP agreed within 0.05 eV on a centre and 1 point on a share nine times in ten, but another choice of orbitals often changes a share by 10 to 60% of itself, and typically moves a centre by 0.1 eV, or by 0.3 for an early metal's d and 0.7 for a metal's p."}, "notes": ["Our DFT code projects the states on free atoms' orbitals, made orthogonal by Löwdin's method, and our own script averages over energy, so counts and shares are approximate.", "A shell's centre is the mean energy of the middle 80% of its filled states, over all its element's atoms, and its marks are the means around their 10% and 90% points. Its count includes its share of the bonds, so a formally empty shell has one too.", "In our tests against measurement (in arXiv:1505.05245 and arXiv:2007.11150), r²SCAN put the d states of Zn and Cd 1.6 to 3.2 eV too high.", "Energies are from the valence-band top, and states are counted down to −17 eV. A shell may have gaps between its marks, so its centre is a mean and needn't be a level. Weight in a distant band can pull a mark far out, and the centre too.", "The shares of the highest filled and the lowest empty state are means over any states that are degenerate with them. Those within 0.3 eV can differ, since a flatter band nearby can outweigh that state.", "The remaining notes are on the crystal's structure and ground state.", "The gap in r²SCAN+rVV10 is typically 20 to 30% too narrow, by our tests."], "caution": "Some of these results are doubtful; see the notes after them.", "structure": {"cell": {"a": 8.36, "b": 11.111, "c": 6.434, "beta": 126.46}, "sites": [["K", "4e", 0, 0.1231, 0.25], ["Na", "4e", 0, 0.7664, 0.25], ["Zn", "4e", 0, 0.4946, 0.25], ["S", "8f", 0.1883, 0.3923, 0.1469]], "relaxed_in": "r²SCAN+rVV10", "starting_structure": "a calculated one, made by putting other elements into a structure from the Materials Project or the Crystallography Open Database and relaxing it with the learned potential PET-OMat"}, "values": {"filled_shells": {"K 3p": {"electrons_per_atom": 6.0, "centre_eV": -13.35, "lower_mark_eV": -13.4, "upper_mark_eV": -13.3}, "Zn 3d": {"electrons_per_atom": 10.0, "centre_eV": -5.69, "lower_mark_eV": -5.9, "upper_mark_eV": -5.2}, "S 3p": {"electrons_per_atom": 5.3, "centre_eV": -1.48, "lower_mark_eV": -3.8, "upper_mark_eV": -0.4}}, "shares_within_0.3_eV_of_the_valence_band_top_percent": {"S 3p": 92, "Zn 3d": 5, "the rest": 3}, "shares_within_0.3_eV_of_the_conduction_band_bottom_percent": {"S 3p": 5, "the rest": 94}, "shares_of_the_highest_filled_state_percent": {"S 3p": 93, "Zn 3d": 6, "the rest": 2}, "shares_of_the_lowest_empty_state_percent": {"S 3p": 1, "the rest": 99}}, "ground_state": {"method": "r²SCAN+rVV10", "program": "our DFT code", "energy_above_hull_meV_per_atom": 31, "magnetic_order": "none"}, "notes_on_the_results": {"notes": ["The highest energy at which K 3p holds most of the states is −13.22 eV, and the next band begins 0.95 eV above that.", "The rest of the states lies in shells that aren't named, such as most elements' outer s, or in no orbital, as between the atoms. At the conduction-band bottom it is so large that the named shells are a poor description. Most metals' empty p shells aren't projected on, so their neighbours' counts and shares take in part of that weight."]}, "run_times": {"this_property": ["Our DFT code, r²SCAN+rVV10 single point with density of states (10 atoms, 5×5×5 k-mesh, 10×10×10 k-mesh for the density of states): 25 s on 16 vCPUs (Intel Xeon)."]}}